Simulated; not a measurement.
{"formula": "La6Pd13Cd4", "space_group": "Im-3m", "property": "electric field gradients and quadrupole couplings", "method": {"name": "r²SCAN", "program": "our DFT code", "known_error": "In our tests on 74 crystals, 83 quadrupole couplings of various elements lay typically 10% from the measured ones, and within 25% four times in five, though small ones can be far off."}, "notes": ["The gradients are for atoms at rest. Vzz is the tensor's principal value of largest size. A coupling is the size of eQVzz/h, for the isotope's tabulated quadrupole moment Q (Stone, IAEA, INDC(NDS)-0833, 2021). A site's number counts its element's sites in the structure's order."], "caution": "Some of these results are doubtful; see the notes after them.", "structure": {"cell": {"a": 9.896}, "sites": [["La", "12e", 0.3046, 0, 0], ["Pd", "2a", 0, 0, 0], ["Pd", "24h", 0, 0.3408, 0.3408], ["Cd", "8c", 0.25, 0.25, 0.25]], "relaxed_in": "r²SCAN", "starting_structure": "a calculated one from the Open Quantum Materials Database"}, "values": {"sites": {"La": {"Vzz_1e21_V_per_m2": 4.84, "asymmetry": 0.0, "Vzz_axis": "along ⟨100⟩ (towards a neighbouring Pd)", "isotope": "139La", "quadrupole_coupling_size_MHz": 24.1, "highest_NQR_line_MHz": 5.16}, "Pd1": {"Vzz_1e21_V_per_m2": 0.0}, "Pd2": {"Vzz_1e21_V_per_m2": -12.4, "asymmetry": 0.87, "isotope": "105Pd", "quadrupole_coupling_size_MHz": 198, "highest_NQR_line_MHz": 53.4}, "Cd": {"Vzz_1e21_V_per_m2": 14.9, "asymmetry": 0.0}}}, "ground_state": {"method": "r²SCAN", "program": "our DFT code", "energy_above_hull_meV_per_atom": 0, "magnetic_order": "none"}, "notes_on_the_results": {"notes": ["Among the atoms of La, Vzz lies along 3 different directions.", "The gradient at Pd2 is what is left of large parts that cancel. In our repeats of gradients over 0.3 × 10²¹ V/m² that passed our other checks, our DFT code's and VASP's sizes differed by over a quarter at 3 of 36 sites of Pd and 12 of 55 of Pt.", "At Pd2 and Cd, a coarser mesh of k-points may change the gradient by up to a quarter, or by 0.04 × 10²¹ V/m² where it is small.", "Where the asymmetry is near 1, Vzz's sign and axis say little."]}, "run_times": {"this_property": ["Our DFT code, r²SCAN single point with electric field gradients (23 atoms, 8×8×8 k-mesh): 18 s on 16 vCPUs (AMD EPYC).", "Our DFT code, r²SCAN single point with electric field gradients (23 atoms, 6×6×6 k-mesh): 35 s on 4 vCPUs (AMD EPYC).", "Together these used 7.1 vCPU-minutes."]}}